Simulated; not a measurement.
{"material": "amorphous Ga₀.₆Zr₀.₄O₁.₇ on 4H-SiC", "family": "amorphous insulators on GaN and silicon carbide", "design": {"channel": "4H-SiC", "host": "Ga", "guest": "Zr", "share": 0.4, "nitrogen": 0}, "what": "one periodic stack of amorphous Ga₀.₆Zr₀.₄O₁.₇ and 4H-SiC(0001), with two interfaces", "formula": "Ga24Zr16C120H24O80Si120", "method": "Quenched from the melt with the learned potential PET-MAD, and partly relaxed in r²SCAN with the channel's inner planes held. The barriers use this stack's line-up, HSE06 edges for the channel, and dielectric-dependent PBE0 edges for the vibrating glass. The channel is two mirrored halves, whose backs are capped with hydrogen and face each other across a gap.", "check_against_measurements": {"summary": "Barriers for holes were compared with 18 photoemission values from three groups, mostly of simple oxides on GaN. A change of insulator within one group's values was 0.63 eV off, against 1.03 eV for predicting no change, but among the metal oxides alone it was hardly better than predicting no change. Barriers for electrons failed the same check (1.6 eV off, no better than no change), and oxynitrides, the interface's own dipole and the other properties are unchecked.", "properties": {"barrier for holes": {"bar": "missed, with an error in a change of 0.63 eV, where 0.5 was allowed and predicting no change gives 1.03", "least_change_taken_as_resolved": "0.65 eV"}}, "failed": {"barrier for electrons": "an error in a change of 1.63 eV, against a bar of 0.50 and 1.60 for predicting no change"}}, "known_limit": "Against 12 measured cases on GaN and SiC, ten of this method's conduction edges were within about 0.8 eV, as often high as low. MgO's was about 3 eV too low, and that of an oxide of Al and Ti 1.5 eV too high. So a change in the barrier for electrons between insulators was no better than predicting none.", "caveats": ["By our own rule, a cell is partly crystallised if its cations' strongest Bragg peak is over half a perfect crystal's. Glassy ones have 0.15 to 0.4 of it, and some lie between.", "The hybrid's gaps of these glasses can miss those of real films by about 2 eV either way. Silica's is 9.9 eV against a measured 8.9 (Afanas'ev and Stesmans, 2000), and MgO's barriers on GaN are 2.3 eV for holes and 0.1 for electrons, against a measured 1.2 and 2.8 (Supardan and colleagues, 2019)."], "quench_ps": 13.8, "partly_crystallised": false, "strongest_bragg_peak_of_the_cations": 0.355, "barriers_ev": {"electrons": 0.257, "holes": 1.893}, "r2scan_gap_at_one_k_point_ev": 2.76, "largest_force_left_ev_angstrom": 0.075, "structure_from_learned_potential": {"lattice_angstrom": [[9.228, 5.328, 0.0], [-9.228, 5.328, 0.0], [0.0, 0.0, 45.537]], "sites_fractional": [["Si", 0.0035, 0.5034, 0.6014], ["Si", 0.1693, 0.8375, 0.6023], ["Si", 0.0034, 0.0051, 0.6006], ["Si", 0.1687, 0.3325, 0.6006], ["Si", 0.3329, 0.6648, 0.603], ["Si", 0.3396, 0.1708, 0.603], ["Si", 0.5057, 0.5053, 0.602], ["Si", 0.6668, 0.8374, 0.6033], ["Si", 0.5036, 0.0079, 0.6038], ["Si", 0.6715, 0.343, 0.5999], ["Si", 0.8367, 0.6733, 0.6009], ["Si", 0.8351, 0.1715, 0.6009], ["C", 0.1701, 0.6699, 0.5887], ["C", 0.3369, 0.0035, 0.5888], ["C", 0.1715, 0.1687, 0.5879], ["C", 0.3359, 0.5011, 0.5884], ["C", 0.4993, 0.8365, 0.5899], ["C", 0.5025, 0.3381, 0.5877], ["C", 0.6695, 0.6726, 0.588], ["C", 0.8338, 0.0028, 0.5884], ["C", 0.669, 0.1722, 0.588], ["C", 0.8386, 0.507, 0.5875], ["C", 0.0027, 0.8379, 0.5877], ["C", 0.0028, 0.3358, 0.5874], ["Si", 0.1677, 0.6674, 0.5469], ["Si", 0.3342, 0.0005, 0.5471], ["Si", 0.1679, 0.1669, 0.5464], ["Si", 0.3338, 0.5002, 0.5467], ["Si", 0.4994, 0.8339, 0.5474], ["Si", 0.4999, 0.334, 0.5464], ["Si", 0.667, 0.6679, 0.5466], ["Si", 0.8329, 0.9999, 0.5466], ["Si", 0.6666, 0.1672, 0.5465], ["Si", 0.8343, 0.5013, 0.5462], ["Si", 0.0004, 0.8341, 0.5463], ["Si", 0.0004, 0.3336, 0.5462], ["C", 0.1667, 0.5, 0.5328], ["C", 0.3333, 0.8333, 0.5328], ["C", 0.1667, 1.0, 0.5328], ["C", 0.3333, 0.3333, 0.5328], ["C", 0.5, 0.6667, 0.5328], ["C", 0.5, 0.1667, 0.5328], ["C", 0.6667, 0.5, 0.5328], ["C", 0.8333, 0.8333, 0.5328], ["C", 0.6667, 1.0, 0.5328], ["C", 0.8333, 0.3333, 0.5328], ["C", 0.0, 0.6667, 0.5328], ["C", 0.0, 0.1667, 0.5328], ["Si", 0.1667, 0.5, 0.4912], ["Si", 0.3333, 0.8333, 0.4912], ["Si", 0.1667, 1.0, 0.4912], ["Si", 0.3333, 0.3333, 0.4912], ["Si", 0.5, 0.6667, 0.4912], ["Si", 0.5, 0.1667, 0.4912], ["Si", 0.6667, 0.5, 0.4912], ["Si", 0.8333, 0.8333, 0.4912], ["Si", 0.6667, 1.0, 0.4912], ["Si", 0.8333, 0.3333, 0.4912], ["Si", 0.0, 0.6667, 0.4912], ["Si", 0.0, 0.1667, 0.4912], ["C", 0.1667, 0.6667, 0.4774], ["C", 0.3333, 0.0, 0.4774], ["C", 0.1667, 0.1667, 0.4774], ["C", 0.3333, 0.5, 0.4774], ["C", 0.5, 0.8333, 0.4774], ["C", 0.5, 0.3333, 0.4774], ["C", 0.6667, 0.6667, 0.4774], ["C", 0.8333, 0.0, 0.4774], ["C", 0.6667, 0.1667, 0.4774], ["C", 0.8333, 0.5, 0.4774], ["C", 0.0, 0.8333, 0.4774], ["C", 0.0, 0.3333, 0.4774], ["Si", 0.1667, 0.6667, 0.4359], ["Si", 0.3333, 0.0, 0.4359], ["Si", 0.1667, 0.1667, 0.4359], ["Si", 0.3333, 0.5, 0.4359], ["Si", 0.5, 0.8333, 0.4359], ["Si", 0.5, 0.3333, 0.4359], ["Si", 0.6667, 0.6667, 0.4359], ["Si", 0.8333, 0.0, 0.4359], ["Si", 0.6667, 0.1667, 0.4359], ["Si", 0.8333, 0.5, 0.4359], ["Si", 0.0, 0.8333, 0.4359], ["Si", 0.0, 0.3333, 0.4359], ["C", 1.0, 0.5, 0.4222], ["C", 0.1667, 0.8333, 0.4222], ["C", 0.0, 0.0, 0.4222], ["C", 0.1667, 0.3333, 0.4222], ["C", 0.3333, 0.6667, 0.4222], ["C", 0.3333, 0.1667, 0.4222], ["C", 0.5, 0.5, 0.4222], ["C", 0.6667, 0.8333, 0.4222], ["C", 0.5, 1.0, 0.4222], ["C", 0.6667, 0.3333, 0.4222], ["C", 0.8333, 0.6667, 0.4222], ["C", 0.8333, 0.1667, 0.4222], ["Si", 1.0, 0.5, 0.3806], ["Si", 0.1667, 0.8333, 0.3806], ["Si", 0.0, 0.0, 0.3806], ["Si", 0.1667, 0.3333, 0.3806], ["Si", 0.3333, 0.6667, 0.3806], ["Si", 0.3333, 0.1667, 0.3806], ["Si", 0.5, 0.5, 0.3806], ["Si", 0.6667, 0.8333, 0.3806], ["Si", 0.5, 1.0, 0.3806], ["Si", 0.6667, 0.3333, 0.3806], ["Si", 0.8333, 0.6667, 0.3806], ["Si", 0.8333, 0.1667, 0.3806], ["C", 0.1667, 0.6667, 0.3668], ["C", 0.3333, 0.0, 0.3668], ["C", 0.1667, 0.1667, 0.3668], ["C", 0.3333, 0.5, 0.3668], ["C", 0.5, 0.8333, 0.3668], ["C", 0.5, 0.3333, 0.3668], ["C", 0.6667, 0.6667, 0.3668], ["C", 0.8333, 0.0, 0.3668], ["C", 0.6667, 0.1667, 0.3668], ["C", 0.8333, 0.5, 0.3668], ["C", 0.0, 0.8333, 0.3668], ["C", 0.0, 0.3333, 0.3668], ["H", 0.1667, 0.6667, 0.3433], ["H", 0.3333, 0.0, 0.3433], ["H", 0.1667, 0.1667, 0.3433], ["H", 0.3333, 0.5, 0.3433], ["H", 0.5, 0.8333, 0.3433], ["H", 0.5, 0.3333, 0.3433], ["H", 0.6667, 0.6667, 0.3433], ["H", 0.8333, 0.0, 0.3433], ["H", 0.6667, 0.1667, 0.3433], ["H", 0.8333, 0.5, 0.3433], ["H", 0.0, 0.8333, 0.3433], ["H", 0.0, 0.3333, 0.3433], ["Si", 0.0006, 0.5015, 0.999], ["Si", 0.1667, 0.8417, 0.998], ["Si", 0.9953, 0.9976, 0.9993], ["Si", 0.165, 0.3325, 1.0], ["Si", 0.3309, 0.6669, 0.0018], ["Si", 0.3407, 0.1705, 0.999], ["Si", 0.4985, 0.4996, 0.0013], ["Si", 0.6627, 0.8329, 0.9983], ["Si", 0.4994, 0.9997, 0.9994], ["Si", 0.67, 0.3372, 0.0024], ["Si", 0.8335, 0.6702, 0.9995], ["Si", 0.8329, 0.1682, 0.0], ["C", 0.1642, 0.6708, 0.0128], ["C", 0.3348, 0.0024, 0.0134], ["C", 0.1671, 0.1653, 0.0121], ["C", 0.3307, 0.4987, 0.0144], ["C", 0.4999, 0.8338, 0.0137], ["C", 0.5015, 0.3346, 0.0148], ["C", 0.6659, 0.6692, 0.0133], ["C", 0.8301, 0.9996, 0.013], ["C", 0.6666, 0.1671, 0.0138], ["C", 0.8368, 0.5048, 0.0139], ["C", 0.9991, 0.8354, 0.0136], ["C", 0.9997, 0.3346, 0.0139], ["Si", 0.1656, 0.6676, 0.0548], ["Si", 0.3334, 0.0003, 0.0548], ["Si", 0.1667, 0.166, 0.0546], ["Si", 0.3326, 0.4994, 0.0555], ["Si", 0.5005, 0.8336, 0.0552], ["Si", 0.4999, 0.333, 0.0557], ["Si", 0.6668, 0.6677, 0.055], ["Si", 0.8325, 0.9996, 0.0549], ["Si", 0.6666, 0.1664, 0.0553], ["Si", 0.8346, 0.5014, 0.0553], ["Si", 0.0001, 0.8338, 0.055], ["Si", 0.9999, 0.3337, 0.0552], ["C", 0.1667, 0.5, 0.069], ["C", 0.3333, 0.8333, 0.069], ["C", 0.1667, 1.0, 0.069], ["C", 0.3333, 0.3333, 0.069], ["C", 0.5, 0.6667, 0.069], ["C", 0.5, 0.1667, 0.069], ["C", 0.6667, 0.5, 0.069], ["C", 0.8333, 0.8333, 0.069], ["C", 0.6667, 1.0, 0.069], ["C", 0.8333, 0.3333, 0.069], ["C", 0.0, 0.6667, 0.069], ["C", 0.0, 0.1667, 0.069], ["Si", 0.1667, 0.5, 0.1106], ["Si", 0.3333, 0.8333, 0.1106], ["Si", 0.1667, 1.0, 0.1106], ["Si", 0.3333, 0.3333, 0.1106], ["Si", 0.5, 0.6667, 0.1106], ["Si", 0.5, 0.1667, 0.1106], ["Si", 0.6667, 0.5, 0.1106], ["Si", 0.8333, 0.8333, 0.1106], ["Si", 0.6667, 1.0, 0.1106], ["Si", 0.8333, 0.3333, 0.1106], ["Si", 0.0, 0.6667, 0.1106], ["Si", 0.0, 0.1667, 0.1106], ["C", 0.1667, 0.6667, 0.1244], ["C", 0.3333, 0.0, 0.1244], ["C", 0.1667, 0.1667, 0.1244], ["C", 0.3333, 0.5, 0.1244], ["C", 0.5, 0.8333, 0.1244], ["C", 0.5, 0.3333, 0.1244], ["C", 0.6667, 0.6667, 0.1244], ["C", 0.8333, 0.0, 0.1244], ["C", 0.6667, 0.1667, 0.1244], ["C", 0.8333, 0.5, 0.1244], ["C", 0.0, 0.8333, 0.1244], ["C", 0.0, 0.3333, 0.1244], ["Si", 0.1667, 0.6667, 0.1659], ["Si", 0.3333, 0.0, 0.1659], ["Si", 0.1667, 0.1667, 0.1659], ["Si", 0.3333, 0.5, 0.1659], ["Si", 0.5, 0.8333, 0.1659], ["Si", 0.5, 0.3333, 0.1659], ["Si", 0.6667, 0.6667, 0.1659], ["Si", 0.8333, 0.0, 0.1659], ["Si", 0.6667, 0.1667, 0.1659], ["Si", 0.8333, 0.5, 0.1659], ["Si", 0.0, 0.8333, 0.1659], ["Si", 0.0, 0.3333, 0.1659], ["C", 1.0, 0.5, 0.1796], ["C", 0.1667, 0.8333, 0.1796], ["C", 0.0, 0.0, 0.1796], ["C", 0.1667, 0.3333, 0.1796], ["C", 0.3333, 0.6667, 0.1796], ["C", 0.3333, 0.1667, 0.1796], ["C", 0.5, 0.5, 0.1796], ["C", 0.6667, 0.8333, 0.1796], ["C", 0.5, 1.0, 0.1796], ["C", 0.6667, 0.3333, 0.1796], ["C", 0.8333, 0.6667, 0.1796], ["C", 0.8333, 0.1667, 0.1796], ["Si", 1.0, 0.5, 0.2212], ["Si", 0.1667, 0.8333, 0.2212], ["Si", 0.0, 0.0, 0.2212], ["Si", 0.1667, 0.3333, 0.2212], ["Si", 0.3333, 0.6667, 0.2212], ["Si", 0.3333, 0.1667, 0.2212], ["Si", 0.5, 0.5, 0.2212], ["Si", 0.6667, 0.8333, 0.2212], ["Si", 0.5, 1.0, 0.2212], ["Si", 0.6667, 0.3333, 0.2212], ["Si", 0.8333, 0.6667, 0.2212], ["Si", 0.8333, 0.1667, 0.2212], ["C", 0.1667, 0.6667, 0.235], ["C", 0.3333, 0.0, 0.235], ["C", 0.1667, 0.1667, 0.235], ["C", 0.3333, 0.5, 0.235], ["C", 0.5, 0.8333, 0.235], ["C", 0.5, 0.3333, 0.235], ["C", 0.6667, 0.6667, 0.235], ["C", 0.8333, 0.0, 0.235], ["C", 0.6667, 0.1667, 0.235], ["C", 0.8333, 0.5, 0.235], ["C", 0.0, 0.8333, 0.235], ["C", 0.0, 0.3333, 0.235], ["H", 0.1667, 0.6667, 0.2585], ["H", 0.3333, 0.0, 0.2585], ["H", 0.1667, 0.1667, 0.2585], ["H", 0.3333, 0.5, 0.2585], ["H", 0.5, 0.8333, 0.2585], ["H", 0.5, 0.3333, 0.2585], ["H", 0.6667, 0.6667, 0.2585], ["H", 0.8333, 0.0, 0.2585], ["H", 0.6667, 0.1667, 0.2585], ["H", 0.8333, 0.5, 0.2585], ["H", 0.0, 0.8333, 0.2585], ["H", 0.0, 0.3333, 0.2585], ["O", 0.1545, 0.3292, 0.9637], ["Ga", 0.0049, 0.1558, 0.9389], ["O", 0.8375, 0.3479, 0.7402], ["O", 0.8654, 0.0404, 0.6845], ["O", 0.3571, 0.1783, 0.6386], ["O", 0.1718, 0.6491, 0.8452], ["O", 0.3069, 0.7205, 0.7845], ["O", 0.6566, 0.8328, 0.961], ["O", 0.695, 0.3056, 0.9144], ["O", 0.4125, 0.7261, 0.9147], ["O", 0.3363, 0.8931, 0.7339], ["O", 0.6969, 0.7909, 0.877], ["Zr", 0.8244, 0.8068, 0.9312], ["Ga", 0.8046, 0.1813, 0.8192], ["Zr", 0.5014, 0.6002, 0.8869], ["O", 0.9989, 0.6606, 0.7425], ["O", 0.8629, 0.2597, 0.8642], ["O", 0.1514, 0.125, 0.9198], ["Ga", 0.8358, 0.3276, 0.9425], ["Ga", 0.0091, 0.8486, 0.655], ["O", 0.1679, 0.3533, 0.8659], ["Ga", 0.691, 0.5314, 0.6626], ["O", 0.6779, 0.363, 0.6361], ["Zr", 0.9867, 0.9658, 0.7957], ["O", 0.5009, 0.994, 0.9638], ["O", 0.3296, 0.4428, 0.9118], ["Ga", 0.8521, 0.7604, 0.8657], ["Zr", 0.8395, 0.491, 0.7705], ["Ga", 0.8781, 0.3801, 0.6655], ["O", 0.9972, 0.3193, 0.9197], ["Zr", 0.6245, 0.6697, 0.7727], ["O", 0.0002, 0.8596, 0.6932], ["Ga", 0.6637, 0.8396, 0.8382], ["O", 0.8569, 0.6009, 0.8505], ["O", 0.2411, 0.166, 0.8543], ["O", 0.3491, 0.0142, 0.7841], ["O", 0.3494, 0.5075, 0.6881], ["O", 0.9509, 0.8076, 0.8999], ["O", 0.4384, 0.4842, 0.761], ["Zr", 0.675, 0.0105, 0.6745], ["O", 0.3258, 0.9628, 0.9099], ["O", 0.8215, 0.8478, 0.7649], ["O", 0.5365, 0.3462, 0.689], ["O", 0.1078, 0.8705, 0.8157], ["Ga", 0.1992, 0.4765, 0.6628], ["O", 0.1915, 0.1425, 0.7989], ["O", 0.0257, 0.349, 0.6807], ["O", 0.8246, 0.4995, 0.6858], ["O", 0.1606, 0.3174, 0.6372], ["O", 0.7847, 0.3502, 0.8083], ["Ga", 0.6949, 0.3477, 0.7123], ["Ga", 0.2572, 0.2571, 0.8908], ["O", 0.8373, 0.1735, 0.9636], ["Ga", 0.2384, 0.0233, 0.9379], ["O", 0.9996, 0.489, 0.9624], ["O", 0.6395, 0.6378, 0.6877], ["Ga", 0.7097, 0.1487, 0.7512], ["Ga", 0.0289, 0.679, 0.8303], ["O", 0.1647, 0.8649, 0.9628], ["O", 0.009, 0.4993, 0.637], ["O", 0.6916, 0.2175, 0.6809], ["Zr", 0.3403, 0.0869, 0.8251], ["Zr", 0.9115, 0.7778, 0.73], ["O", 0.7208, 0.0771, 0.7854], ["Ga", 0.0321, 0.3952, 0.8809], ["O", 0.8327, 0.683, 0.9638], ["Ga", 0.5364, 0.8845, 0.9386], ["O", 0.0081, 0.0107, 0.6371], ["Ga", 0.7789, 0.0738, 0.8838], ["Ga", 0.5226, 0.2076, 0.6577], ["O", 0.6854, 0.3493, 0.9664], ["Ga", 0.9937, 0.1702, 0.6592], ["Zr", 0.2113, 0.5156, 0.9357], ["O", 0.1338, 0.5788, 0.8997], ["O", 0.5478, 0.719, 0.8089], ["Zr", 0.6464, 0.4188, 0.8307], ["O", 0.6502, 0.0152, 0.7212], ["O", 0.2618, 0.4148, 0.8065], ["O", 0.7156, 0.558, 0.795], ["O", 0.6544, 0.8391, 0.6393], ["O", 0.5256, 0.5226, 0.6378], ["O", 0.975, 0.9902, 0.963], ["O", 0.5763, 0.2131, 0.7417], ["Ga", 0.5108, 0.6726, 0.6636], ["O", 0.838, 0.1737, 0.6372], ["O", 0.603, 0.0086, 0.9044], ["Zr", 0.563, 0.3944, 0.9368], ["O", 0.0228, 0.6089, 0.7935], ["O", 0.3346, 0.2358, 0.7402], ["O", 0.3651, 0.9518, 0.8552], ["O", 0.6943, 0.018, 0.846], ["O", 0.649, 0.5957, 0.9166], ["O", 0.7108, 0.5621, 0.7386], ["Zr", 0.1815, 0.8015, 0.7702], ["Zr", 0.3199, 0.6191, 0.8177], ["O", 0.5482, 0.2168, 0.85], ["O", 0.3246, 0.6597, 0.9663], ["O", 0.8598, 0.0175, 0.913], ["O", 0.4667, 0.2957, 0.8052], ["O", 0.4279, 0.7097, 0.8583], ["O", 0.9662, 0.1459, 0.8156], ["O", 0.0788, 0.922, 0.7578], ["O", 0.157, 0.8389, 0.6377], ["O", 0.8469, 0.85, 0.8299], ["O", 0.4944, 0.4853, 0.9661], ["Ga", 0.152, 0.2534, 0.8308], ["O", 0.4354, 0.2649, 0.904], ["Zr", 0.5145, 0.133, 0.8903], ["Zr", 0.3022, 0.7784, 0.8817], ["Ga", 0.3823, 0.0918, 0.7459], ["O", 0.329, 0.6379, 0.6393], ["O", 0.5425, 0.5, 0.8559], ["O", 0.5352, 0.7113, 0.7366], ["Zr", 0.4792, 0.4787, 0.717], ["Ga", 0.3367, 0.308, 0.7789], ["O", 0.4931, 0.8169, 0.6843], ["Ga", 0.4775, 0.8396, 0.7249], ["O", 0.3654, 0.1809, 0.9629], ["O", 0.8419, 0.6829, 0.6376], ["O", 0.5234, 0.0371, 0.6398]]}, "structure_after_r2scan": {"lattice_angstrom": [[9.228, 5.328, 0.0], [-9.228, 5.328, 0.0], [0.0, 0.0, 45.537]], "sites_fractional": [["Si", 0.003, 0.5011, 0.6017], ["Si", 0.168, 0.8351, 0.6025], ["Si", 0.0023, 0.0026, 0.6009], ["Si", 0.1671, 0.3296, 0.6007], ["Si", 0.3317, 0.6624, 0.6027], ["Si", 0.3383, 0.1678, 0.6031], ["Si", 0.5042, 0.5023, 0.6017], ["Si", 0.6653, 0.8344, 0.6032], ["Si", 0.5019, 0.0043, 0.6036], ["Si", 0.6699, 0.3394, 0.5999], ["Si", 0.8349, 0.67, 0.6009], ["Si", 0.8338, 0.1694, 0.6009], ["C", 0.1688, 0.6678, 0.5887], ["C", 0.3354, 0.0007, 0.5887], ["C", 0.1702, 0.1662, 0.588], ["C", 0.3345, 0.4984, 0.5883], ["C", 0.4985, 0.8339, 0.5897], ["C", 0.5016, 0.3355, 0.5877], ["C", 0.6684, 0.6701, 0.588], ["C", 0.833, 0.001, 0.5887], ["C", 0.6676, 0.1695, 0.588], ["C", 0.8374, 0.504, 0.5878], ["C", 0.0012, 0.8354, 0.5878], ["C", 0.0017, 0.3339, 0.5875], ["Si", 0.1674, 0.667, 0.5469], ["Si", 0.3339, 1.0, 0.5471], ["Si", 0.1677, 0.1664, 0.5465], ["Si", 0.3336, 0.4996, 0.5466], ["Si", 0.4991, 0.8334, 0.5473], ["Si", 0.4997, 0.3335, 0.5464], ["Si", 0.667, 0.6676, 0.5466], ["Si", 0.8328, 0.9996, 0.5468], ["Si", 0.6664, 0.1668, 0.5465], ["Si", 0.8342, 0.5008, 0.5463], ["Si", 0.0001, 0.8337, 0.5464], ["Si", 0.0002, 0.3334, 0.5463], ["C", 0.1667, 0.5, 0.5328], ["C", 0.3333, 0.8333, 0.5328], ["C", 0.1667, 1.0, 0.5328], ["C", 0.3333, 0.3333, 0.5328], ["C", 0.5, 0.6667, 0.5328], ["C", 0.5, 0.1667, 0.5328], ["C", 0.6667, 0.5, 0.5328], ["C", 0.8333, 0.8333, 0.5328], ["C", 0.6667, 1.0, 0.5328], ["C", 0.8333, 0.3333, 0.5328], ["C", 0.0, 0.6667, 0.5328], ["C", 0.0, 0.1667, 0.5328], ["Si", 0.1667, 0.5, 0.4912], ["Si", 0.3333, 0.8333, 0.4912], ["Si", 0.1667, 1.0, 0.4912], ["Si", 0.3333, 0.3333, 0.4912], ["Si", 0.5, 0.6667, 0.4912], ["Si", 0.5, 0.1667, 0.4912], ["Si", 0.6667, 0.5, 0.4912], ["Si", 0.8333, 0.8333, 0.4912], ["Si", 0.6667, 1.0, 0.4912], ["Si", 0.8333, 0.3333, 0.4912], ["Si", 0.0, 0.6667, 0.4912], ["Si", 0.0, 0.1667, 0.4912], ["C", 0.1667, 0.6667, 0.4774], ["C", 0.3333, 0.0, 0.4774], ["C", 0.1667, 0.1667, 0.4774], ["C", 0.3333, 0.5, 0.4774], ["C", 0.5, 0.8333, 0.4774], ["C", 0.5, 0.3333, 0.4774], ["C", 0.6667, 0.6667, 0.4774], ["C", 0.8333, 0.0, 0.4774], ["C", 0.6667, 0.1667, 0.4774], ["C", 0.8333, 0.5, 0.4774], ["C", 0.0, 0.8333, 0.4774], ["C", 0.0, 0.3333, 0.4774], ["Si", 0.1667, 0.6667, 0.4359], ["Si", 0.3333, 0.0, 0.4359], ["Si", 0.1667, 0.1667, 0.4359], ["Si", 0.3333, 0.5, 0.4359], ["Si", 0.5, 0.8333, 0.4359], ["Si", 0.5, 0.3333, 0.4359], ["Si", 0.6667, 0.6667, 0.4359], ["Si", 0.8333, 0.0, 0.4359], ["Si", 0.6667, 0.1667, 0.4359], ["Si", 0.8333, 0.5, 0.4359], ["Si", 0.0, 0.8333, 0.4359], ["Si", 0.0, 0.3333, 0.4359], ["C", 1.0, 0.5, 0.4222], ["C", 0.1667, 0.8333, 0.4222], ["C", 0.0, 0.0, 0.4222], ["C", 0.1667, 0.3333, 0.4222], ["C", 0.3333, 0.6667, 0.4222], ["C", 0.3333, 0.1667, 0.4222], ["C", 0.5, 0.5, 0.4222], ["C", 0.6667, 0.8333, 0.4222], ["C", 0.5, 1.0, 0.4222], ["C", 0.6667, 0.3333, 0.4222], ["C", 0.8333, 0.6667, 0.4222], ["C", 0.8333, 0.1667, 0.4222], ["Si", 1.0, 0.5, 0.3806], ["Si", 0.1667, 0.8333, 0.3806], ["Si", 0.0, 0.0, 0.3806], ["Si", 0.1667, 0.3333, 0.3806], ["Si", 0.3333, 0.6667, 0.3806], ["Si", 0.3333, 0.1667, 0.3806], ["Si", 0.5, 0.5, 0.3806], ["Si", 0.6667, 0.8333, 0.3806], ["Si", 0.5, 1.0, 0.3806], ["Si", 0.6667, 0.3333, 0.3806], ["Si", 0.8333, 0.6667, 0.3806], ["Si", 0.8333, 0.1667, 0.3806], ["C", 0.1667, 0.6667, 0.3668], ["C", 0.3333, 0.0, 0.3668], ["C", 0.1667, 0.1667, 0.3668], ["C", 0.3333, 0.5, 0.3668], ["C", 0.5, 0.8333, 0.3668], ["C", 0.5, 0.3333, 0.3668], ["C", 0.6667, 0.6667, 0.3668], ["C", 0.8333, 0.0, 0.3668], ["C", 0.6667, 0.1667, 0.3668], ["C", 0.8333, 0.5, 0.3668], ["C", 0.0, 0.8333, 0.3668], ["C", 0.0, 0.3333, 0.3668], ["H", 0.1667, 0.6667, 0.3433], ["H", 0.3333, 0.0, 0.3433], ["H", 0.1667, 0.1667, 0.3433], ["H", 0.3333, 0.5, 0.3433], ["H", 0.5, 0.8333, 0.3433], ["H", 0.5, 0.3333, 0.3433], ["H", 0.6667, 0.6667, 0.3433], ["H", 0.8333, 0.0, 0.3433], ["H", 0.6667, 0.1667, 0.3433], ["H", 0.8333, 0.5, 0.3433], ["H", 0.0, 0.8333, 0.3433], ["H", 0.0, 0.3333, 0.3433], ["Si", 0.9988, 0.4974, 0.999], ["Si", 0.1647, 0.838, 0.9984], ["Si", 0.9932, 0.9939, 0.9997], ["Si", 0.1633, 0.3287, 0.0001], ["Si", 0.3291, 0.6635, 0.0015], ["Si", 0.3386, 0.1669, 0.9992], ["Si", 0.4972, 0.4963, 0.0011], ["Si", 0.6613, 0.8291, 0.9986], ["Si", 0.4977, 0.9959, 0.9994], ["Si", 0.6686, 0.3341, 0.0024], ["Si", 0.8323, 0.6665, 1.0], ["Si", 0.8313, 0.1644, 0.0003], ["C", 0.1629, 0.6675, 0.0127], ["C", 0.3336, 0.9994, 0.0134], ["C", 0.1657, 0.1622, 0.0122], ["C", 0.3296, 0.4961, 0.0141], ["C", 0.498, 0.8303, 0.0136], ["C", 0.5002, 0.3317, 0.0147], ["C", 0.6645, 0.6656, 0.0134], ["C", 0.8286, 0.9966, 0.0132], ["C", 0.6649, 0.1641, 0.0137], ["C", 0.8355, 0.5014, 0.0139], ["C", 0.9977, 0.8322, 0.0139], ["C", 0.9983, 0.3314, 0.014], ["Si", 0.1653, 0.667, 0.0547], ["Si", 0.3333, 0.9999, 0.0549], ["Si", 0.1665, 0.1655, 0.0546], ["Si", 0.3324, 0.499, 0.0554], ["Si", 0.5001, 0.8329, 0.0551], ["Si", 0.4997, 0.3325, 0.0557], ["Si", 0.6664, 0.667, 0.055], ["Si", 0.8321, 0.999, 0.055], ["Si", 0.6661, 0.1658, 0.0552], ["Si", 0.8345, 0.5009, 0.0553], ["Si", 0.9997, 0.8332, 0.0551], ["Si", 0.9997, 0.3332, 0.0552], ["C", 0.1667, 0.5, 0.069], ["C", 0.3333, 0.8333, 0.069], ["C", 0.1667, 1.0, 0.069], ["C", 0.3333, 0.3333, 0.069], ["C", 0.5, 0.6667, 0.069], ["C", 0.5, 0.1667, 0.069], ["C", 0.6667, 0.5, 0.069], ["C", 0.8333, 0.8333, 0.069], ["C", 0.6667, 1.0, 0.069], ["C", 0.8333, 0.3333, 0.069], ["C", 0.0, 0.6667, 0.069], ["C", 0.0, 0.1667, 0.069], ["Si", 0.1667, 0.5, 0.1106], ["Si", 0.3333, 0.8333, 0.1106], ["Si", 0.1667, 1.0, 0.1106], ["Si", 0.3333, 0.3333, 0.1106], ["Si", 0.5, 0.6667, 0.1106], ["Si", 0.5, 0.1667, 0.1106], ["Si", 0.6667, 0.5, 0.1106], ["Si", 0.8333, 0.8333, 0.1106], ["Si", 0.6667, 1.0, 0.1106], ["Si", 0.8333, 0.3333, 0.1106], ["Si", 0.0, 0.6667, 0.1106], ["Si", 0.0, 0.1667, 0.1106], ["C", 0.1667, 0.6667, 0.1244], ["C", 0.3333, 0.0, 0.1244], ["C", 0.1667, 0.1667, 0.1244], ["C", 0.3333, 0.5, 0.1244], ["C", 0.5, 0.8333, 0.1244], ["C", 0.5, 0.3333, 0.1244], ["C", 0.6667, 0.6667, 0.1244], ["C", 0.8333, 0.0, 0.1244], ["C", 0.6667, 0.1667, 0.1244], ["C", 0.8333, 0.5, 0.1244], ["C", 0.0, 0.8333, 0.1244], ["C", 0.0, 0.3333, 0.1244], ["Si", 0.1667, 0.6667, 0.1659], ["Si", 0.3333, 0.0, 0.1659], ["Si", 0.1667, 0.1667, 0.1659], ["Si", 0.3333, 0.5, 0.1659], ["Si", 0.5, 0.8333, 0.1659], ["Si", 0.5, 0.3333, 0.1659], ["Si", 0.6667, 0.6667, 0.1659], ["Si", 0.8333, 0.0, 0.1659], ["Si", 0.6667, 0.1667, 0.1659], ["Si", 0.8333, 0.5, 0.1659], ["Si", 0.0, 0.8333, 0.1659], ["Si", 0.0, 0.3333, 0.1659], ["C", 1.0, 0.5, 0.1796], ["C", 0.1667, 0.8333, 0.1796], ["C", 0.0, 0.0, 0.1796], ["C", 0.1667, 0.3333, 0.1796], ["C", 0.3333, 0.6667, 0.1796], ["C", 0.3333, 0.1667, 0.1796], ["C", 0.5, 0.5, 0.1796], ["C", 0.6667, 0.8333, 0.1796], ["C", 0.5, 1.0, 0.1796], ["C", 0.6667, 0.3333, 0.1796], ["C", 0.8333, 0.6667, 0.1796], ["C", 0.8333, 0.1667, 0.1796], ["Si", 1.0, 0.5, 0.2212], ["Si", 0.1667, 0.8333, 0.2212], ["Si", 0.0, 0.0, 0.2212], ["Si", 0.1667, 0.3333, 0.2212], ["Si", 0.3333, 0.6667, 0.2212], ["Si", 0.3333, 0.1667, 0.2212], ["Si", 0.5, 0.5, 0.2212], ["Si", 0.6667, 0.8333, 0.2212], ["Si", 0.5, 1.0, 0.2212], ["Si", 0.6667, 0.3333, 0.2212], ["Si", 0.8333, 0.6667, 0.2212], ["Si", 0.8333, 0.1667, 0.2212], ["C", 0.1667, 0.6667, 0.235], ["C", 0.3333, 0.0, 0.235], ["C", 0.1667, 0.1667, 0.235], ["C", 0.3333, 0.5, 0.235], ["C", 0.5, 0.8333, 0.235], ["C", 0.5, 0.3333, 0.235], ["C", 0.6667, 0.6667, 0.235], ["C", 0.8333, 0.0, 0.235], ["C", 0.6667, 0.1667, 0.235], ["C", 0.8333, 0.5, 0.235], ["C", 0.0, 0.8333, 0.235], ["C", 0.0, 0.3333, 0.235], ["H", 0.1667, 0.6667, 0.2585], ["H", 0.3333, 0.0, 0.2585], ["H", 0.1667, 0.1667, 0.2585], ["H", 0.3333, 0.5, 0.2585], ["H", 0.5, 0.8333, 0.2585], ["H", 0.5, 0.3333, 0.2585], ["H", 0.6667, 0.6667, 0.2585], ["H", 0.8333, 0.0, 0.2585], ["H", 0.6667, 0.1667, 0.2585], ["H", 0.8333, 0.5, 0.2585], ["H", 0.0, 0.8333, 0.2585], ["H", 0.0, 0.3333, 0.2585], ["O", 0.1522, 0.3223, 0.9638], ["Ga", 0.9966, 0.1431, 0.9389], ["O", 0.8257, 0.3289, 0.7404], ["O", 0.86, 0.0339, 0.6843], ["O", 0.3561, 0.174, 0.6386], ["O", 0.1636, 0.6291, 0.8454], ["O", 0.3002, 0.6978, 0.785], ["O", 0.6537, 0.8248, 0.9612], ["O", 0.6864, 0.2896, 0.9146], ["O", 0.409, 0.7131, 0.9144], ["O", 0.3272, 0.8707, 0.7344], ["O", 0.688, 0.7717, 0.8756], ["Zr", 0.8199, 0.7951, 0.932], ["Ga", 0.7953, 0.1597, 0.819], ["Zr", 0.4944, 0.583, 0.8872], ["O", 0.995, 0.638, 0.743], ["O", 0.8576, 0.2401, 0.864], ["O", 0.1451, 0.113, 0.9199], ["Ga", 0.8304, 0.3177, 0.9426], ["Ga", 0.0066, 0.8432, 0.6548], ["O", 0.1614, 0.3372, 0.8649], ["Ga", 0.6893, 0.5257, 0.6624], ["O", 0.6762, 0.356, 0.6365], ["Zr", 0.9776, 0.9425, 0.7951], ["O", 0.4982, 0.9871, 0.9637], ["O", 0.3207, 0.4277, 0.9115], ["Ga", 0.8434, 0.742, 0.8655], ["Zr", 0.8326, 0.4701, 0.7713], ["Ga", 0.8673, 0.3663, 0.6647], ["O", 0.992, 0.3067, 0.9198], ["Zr", 0.6157, 0.6461, 0.7723], ["O", 0.9921, 0.841, 0.6931], ["Ga", 0.6542, 0.8187, 0.8372], ["O", 0.8468, 0.5812, 0.8506], ["O", 0.231, 0.1453, 0.8543], ["O", 0.3403, 0.9913, 0.7844], ["O", 0.3372, 0.496, 0.6871], ["O", 0.9399, 0.7901, 0.9], ["O", 0.4351, 0.459, 0.7597], ["Zr", 0.6687, 0.9999, 0.6744], ["O", 0.3201, 0.9493, 0.9103], ["O", 0.8121, 0.823, 0.7641], ["O", 0.5275, 0.3346, 0.6893], ["O", 0.0985, 0.8481, 0.8159], ["Ga", 0.1869, 0.4741, 0.6616], ["O", 0.1815, 0.119, 0.7989], ["O", 0.0183, 0.3417, 0.6809], ["O", 0.8172, 0.4874, 0.6858], ["O", 0.1566, 0.3139, 0.6372], ["O", 0.776, 0.3287, 0.8082], ["Ga", 0.6852, 0.3384, 0.7131], ["Ga", 0.2509, 0.2421, 0.8904], ["O", 0.8352, 0.1666, 0.9638], ["Ga", 0.2354, 0.0149, 0.9381], ["O", 0.9972, 0.4812, 0.9623], ["O", 0.6313, 0.6261, 0.6877], ["Ga", 0.697, 0.1309, 0.7511], ["Ga", 0.0195, 0.6577, 0.8307], ["O", 0.1609, 0.8598, 0.9632], ["O", 0.0088, 0.4948, 0.6377], ["O", 0.6812, 0.2049, 0.6815], ["Zr", 0.3316, 0.0663, 0.8253], ["Zr", 0.9063, 0.7541, 0.7297], ["O", 0.7087, 0.0573, 0.7851], ["Ga", 0.0265, 0.3785, 0.8807], ["O", 0.8314, 0.6755, 0.9642], ["Ga", 0.5268, 0.8695, 0.9394], ["O", 0.0061, 0.0064, 0.6376], ["Ga", 0.7693, 0.0548, 0.8835], ["Ga", 0.5183, 0.1988, 0.6579], ["O", 0.6838, 0.3455, 0.9663], ["Ga", 0.9906, 0.1658, 0.6595], ["Zr", 0.2054, 0.5035, 0.9363], ["O", 0.1284, 0.5626, 0.8996], ["O", 0.538, 0.6932, 0.8086], ["Zr", 0.6355, 0.3976, 0.8309], ["O", 0.6418, 0.9977, 0.7212], ["O", 0.2517, 0.3912, 0.8056], ["O", 0.7064, 0.5354, 0.7949], ["O", 0.6517, 0.8329, 0.6393], ["O", 0.5232, 0.5169, 0.6377], ["O", 0.9703, 0.9827, 0.9633], ["O", 0.563, 0.1932, 0.7413], ["Ga", 0.5037, 0.6619, 0.6627], ["O", 0.8356, 0.1735, 0.6374], ["O", 0.5956, 0.9929, 0.9045], ["Zr", 0.5536, 0.38, 0.9374], ["O", 0.0159, 0.5859, 0.7943], ["O", 0.3137, 0.2046, 0.7404], ["O", 0.3555, 0.9335, 0.8555], ["O", 0.6852, 0.9969, 0.8457], ["O", 0.6412, 0.5835, 0.917], ["O", 0.708, 0.5411, 0.7379], ["Zr", 0.1744, 0.7776, 0.7708], ["Zr", 0.3092, 0.5938, 0.818], ["O", 0.5397, 0.197, 0.8501], ["O", 0.3228, 0.6555, 0.9657], ["O", 0.8529, 0.0028, 0.9128], ["O", 0.4562, 0.2751, 0.8054], ["O", 0.4185, 0.6886, 0.858], ["O", 0.9561, 0.1237, 0.815], ["O", 0.071, 0.8972, 0.758], ["O", 0.1554, 0.8353, 0.6378], ["O", 0.8372, 0.8274, 0.8289], ["O", 0.4913, 0.4789, 0.9659], ["Ga", 0.1418, 0.2298, 0.8303], ["O", 0.4284, 0.2505, 0.904], ["Zr", 0.5072, 0.1173, 0.8909], ["Zr", 0.2966, 0.7611, 0.8816], ["Ga", 0.3695, 0.0686, 0.7462], ["O", 0.326, 0.6343, 0.6389], ["O", 0.5324, 0.4778, 0.8563], ["O", 0.5212, 0.689, 0.7369], ["Zr", 0.466, 0.4655, 0.7151], ["Ga", 0.3262, 0.2844, 0.7783], ["O", 0.4878, 0.8042, 0.6842], ["Ga", 0.4704, 0.8215, 0.7247], ["O", 0.363, 0.1759, 0.9627], ["O", 0.839, 0.6774, 0.6377], ["O", 0.5199, 0.0295, 0.6397]]}, "definitions": "The barrier for holes is the channel's valence edge less the insulator's, and that for electrons is the insulator's conduction edge less the channel's. By our own rule, the glass's valence edge passes over one filled level for every 20 anions, which in oxides usually puts it 0.2 to 0.7 eV under the highest, and with nitrogen can put it further. Its conduction edge passes over up to as many empty levels that are spread over fewer than ten atoms.", "run_times": ["r²SCAN and HSE06 on the channel's crystal (8 atoms): 8 s on 16 vCPUs (Intel Xeon).", "melt, quench and vibrations of the glass with PET-MAD, 6 runs (108 atoms): 845 to 2,530 s each on 4 vCPUs (AMD EPYC, Intel Xeon).", "r²SCAN relaxation of the glass in the DFT code, 6 runs (108 atoms): 100 to 278 s each on 16 vCPUs (AMD EPYC, Intel Xeon).", "levels of the glass in the DFT code, once with HSE06 and twice with dielectric-dependent PBE0, 6 runs (108 atoms): 224 to 487 s each on 16 vCPUs (AMD EPYC, Intel Xeon).", "melt and quench of the insulator on the channel with PET-MAD, 10 runs (288 atoms): 808 to 1,857 s each on 16 vCPUs (AMD EPYC, Intel Xeon).", "r²SCAN relaxation of the stack in the DFT code, 10 runs (384 atoms): 183 to 539 s each on 16 vCPUs (AMD EPYC, Intel Xeon)."]}